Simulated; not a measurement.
{"formula": "Y8NTe4S3", "space_group": "R-3m", "property": "optical response and colour of a metal", "method": {"name": "r²SCAN", "program": "dft", "known_error": "In our tests on 21 metals, its reflectance near 633 nm missed the measured one by 4 percentage points in the median, but by 19 to 28 in copper, TiN and AuAl₂, and in an earlier test by 38 in VN."}, "notes": ["The spectrum is that of independent particles, without local fields or spin–orbit coupling. The free electrons' damping isn't calculated, but taken as 0.1 eV. The transitions between bands are smeared by 0.1 eV, and their lifetimes, which would smooth peaks and dips, are left out.", "A reflectance is a flat surface's at normal incidence, and the colour is that of its mirror reflection in daylight. They and ε are means over polarisations. The film is free-standing and has that mean ε, and the sunlight is AM1.5G. The sphere is far smaller than the wavelength, and a value for a range is a mean over photon energy.", "The lowest plasmon is taken as the first energy at which ε₁ rises through zero with an ε₂ under 2, or under 5 if that zero is sharp. The strongest peak of energy loss can lie far higher. Over 8 eV ε₁ often grazes zero, so the plasmon can be many eV wide, and another zero could have counted. Its energy hasn't been tested against measurement."], "values": {"unscreened_plasma_energy_of_free_electrons_eV": 2.38, "least_unscreened_plasma_energy_over_polarisations_eV": 1.19, "polarisation_of_plasmon_and_onset": "across c", "lowest_plasmon_eV": 16.59, "interband_onset_eV": null, "reflectance_percent": {"450 nm": 27, "550 nm": 37, "633 nm": 43, "650 nm": 43}, "permittivity_at_633_nm": {"ε1": 1.9, "ε2": 9.6}, "interband_ε2": {"0.5 eV": 40, "0.75 eV": 33, "1 eV": 16, "1.25 eV": 16, "1.5 eV": 12, "2 eV": 9.3, "3 eV": 5.7, "5 eV": 7.6}, "colour_CIELAB": {"L*": 67, "a*": 3, "b*": 14, "C*": 14}, "sunlight_absorbed_by_an_opaque_piece_percent": 54, "daylight_through_a_10_nm_film_percent": 46, "width_of_hyperbolic_range_eV": 0.0, "absorption_of_a_small_sphere_in_water_um2_per_um3": {"400 to 700 nm": 23, "700 to 1350 nm": 8.4}, "mean_interband_ε2_from_800_to_2500_nm": 23}, "structure": {"cell": {"a": 8.024, "c": 20.781}, "sites": [["Y", "6c", 0, 0, 0.2653], ["Y", "18h", 0.1535, 0.8465, 0.0646], ["N", "3a", 0, 0, 0], ["Te", "3b", 0, 0, 0.5], ["Te", "9d", 0.5, 0, 0.5], ["S", "9e", 0.5, 0, 0]], "relaxed_in": "r²SCAN", "starting_structure": "a calculated one from the Alexandria database"}, "ground_state": {"method": "r²SCAN", "program": "dft", "energy_above_hull_meV_per_atom": 75, "magnetic_order": "none"}, "notes_on_the_results": {"notes": ["The free electrons' plasma energy is 2.38 eV (2.8 across c and 1.2 along c). The plasmon is given for light polarised across c, where the crystal conducts best. That polarisation's ε₁ first rises through zero at 0.33 eV, but with an ε₂ of 55 that is too damped to count as a plasmon. The lowest zero that is sharp, or has little loss, is the plasmon at 16.59 eV.", "Up to 8 eV, the mean ε₂ of the transitions between bands has local peaks of 43 at 0.6 eV and 8.0 at 5.8 eV. For light polarised across c, the ε₂ of the transitions between bands is already over 1 at 0.3 eV, the lowest energy that is looked at, so no onset is given. A clear window, in which it stays under 1 just above the plasmon, is looked for only where the plasmon lies under 5 eV.", "At 633 nm, by axis, ε is −1.8 + 7.4i across c and 9.2 + 14i along c.", "Between 0.5 and 5 eV, a small sphere of it in water absorbs with its most prominent peak at 2.28 eV, where its cross-section for each volume is 27 μm² per μm³ and ε is −0.38 + 4.9i for the polarisation that absorbs most. By 5 eV that cross-section has risen further, to 37. The sphere's plasmon needs ε₁ near −3.5 and a small ε₂.", "From 0.61 eV to 2.32 eV, ε₁ is negative for one polarisation and positive for another, and that is the widest of several such stretches. But to count as hyperbolic it has to be larger in size than ε₂ in both, and no such range is 0.05 eV wide. Within that stretch it comes nearest at 1.48 eV, where ε is −8.2 + 11i across c and 19 + 14i along c."]}, "run_times": {"this_property": ["r²SCAN single point with independent-particle optics (16 atoms, 196 k-points, 236 bands, k·p interpolation between the k-points): 4.3 min on 4 vCPUs (Intel Xeon)."]}}